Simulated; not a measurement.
{"formula": "Ag3Au4Zn2", "space_group": "C2/m", "property": "optical response and colour of a metal", "method": {"name": "r²SCAN", "program": "dft", "known_error": "In our tests on 21 metals, its reflectance near 633 nm missed the measured one by 4 percentage points in the median, but by 19 to 28 in copper, TiN and AuAl₂, and in an earlier test by 38 in VN."}, "notes": ["The spectrum is that of independent particles, without local fields or spin–orbit coupling. The free electrons' damping isn't calculated, but taken as 0.1 eV. The transitions between bands are smeared by 0.1 eV, and their lifetimes, which would smooth peaks and dips, are left out.", "A reflectance is a flat surface's at normal incidence, and the colour is that of its mirror reflection in daylight. They and ε are means over polarisations. The film is free-standing and has that mean ε, and the sunlight is AM1.5G. The sphere is far smaller than the wavelength, and a value for a range is a mean over photon energy.", "r²SCAN puts the filled d bands of Ag and Au too high, so any transitions from them begin too low, in a true metal by some tenths of an eV.", "The lowest plasmon is taken as the first energy at which ε₁ rises through zero with an ε₂ under 2, or under 5 if that zero is sharp."], "structure": {"cell": {"a": 9.051, "b": 3.923, "c": 8.756, "beta": 105.19}, "sites": [["Ag", "2a", 0, 0, 0], ["Ag", "4i", 0.3366, 0, 0.4474], ["Au", "4i", 0.008, 0, 0.3242], ["Au", "4i", 0.3252, 0, 0.1145], ["Zn", "4i", 0.3289, 0, 0.7756]], "relaxed_in": "r²SCAN", "starting_structure": "a calculated one from the Alexandria database"}, "values": {"unscreened_plasma_energy_of_free_electrons_eV": 7.75, "least_unscreened_plasma_energy_over_polarisations_eV": 7.09, "polarisation_of_plasmon_and_onset": "in the direction in which the crystal conducts best", "lowest_plasmon_eV": null, "interband_onset_eV": null, "reflectance_percent": {"450 nm": 58, "550 nm": 84, "633 nm": 89, "650 nm": 90}, "permittivity_at_633_nm": {"ε1": -18, "ε2": 4.8}, "interband_ε2": {"0.5 eV": 89, "0.75 eV": 53, "1 eV": 35, "1.25 eV": 15, "1.5 eV": 7.6, "2 eV": 4.0, "3 eV": 5.2, "5 eV": 4.2}, "plasmonic_quality_−ε1/ε2_at_633_nm": 3.7, "colour_CIELAB": {"L*": 93, "a*": -3, "b*": 19, "C*": 19}, "sunlight_absorbed_by_an_opaque_piece_percent": 16, "daylight_through_a_10_nm_film_percent": 47, "width_of_hyperbolic_range_eV": 0.0, "absorption_of_a_small_sphere_in_water_um2_per_um3": {"400 to 700 nm": 31, "700 to 1350 nm": 1.1}, "mean_interband_ε2_from_800_to_2500_nm": 36}, "ground_state": {"method": "r²SCAN", "program": "dft", "energy_above_hull_meV_per_atom": 29, "magnetic_order": "none"}, "notes_on_the_results": {"notes": ["The free electrons' plasma energy is 7.75 eV (8.4 at 16° from a, 7.8 along b and 7.1 at 32° from c). The plasmon is given for light polarised in the direction in which the crystal conducts best. That polarisation's ε₁ first rises through zero at 6.15 eV, but with an ε₂ of 3.7 that is too damped to count as a plasmon. With such a loss a zero counts only if its width is under a fifth of its energy, and this one's width is more than that energy. That polarisation has no plasmon up to 21 eV.", "Up to 8 eV, the mean ε₂ of the transitions between bands has a local peak of 6.4 at 3.6 eV. For light polarised in the direction in which the crystal conducts best, the ε₂ of the transitions between bands is already over 1 at 0.3 eV, the lowest energy that is looked at, so no onset is given.", "Between 0.5 and 5 eV, a small sphere of it in water absorbs with its most prominent peak at 2.80 eV, where its cross-section for each volume is 63 μm² per μm³ and ε is −3.8 + 3.8i for the polarisation that absorbs most. By 5 eV that cross-section has risen further, to 97. The sphere's plasmon needs ε₁ near −3.5 and a small ε₂.", "From 6.08 eV to 6.84 eV, ε₁ is negative for one polarisation and positive for another. But to count as hyperbolic it has to be larger in size than ε₂ in both, and no such range is 0.05 eV wide. Within that stretch it comes nearest at 6.42 eV, where ε is −0.16 + 3.5i at 48° from a and 0.16 + 3.6i at 32° from c."]}, "run_times": {"this_property": ["r²SCAN single point with independent-particle optics (9 atoms, 384 k-points, 192-point k-mesh for the optics, 125 bands, k·p interpolation between the k-points): 1.9 min on 4 vCPUs (AMD EPYC)."]}}